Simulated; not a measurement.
{"formula": "Na2Ga2Te3S", "space_group": "C2", "property": "refractive index and optical absorption", "method": {"name": "r²SCAN+rVV10 by independent particles, moved to HSE06's gap, without excitons, local fields, phonons or spin–orbit coupling", "program": "dft", "known_error": "In our tests on 54 crystals with direct gaps over 1.2 eV, it missed the refractive index measured below the gap by 3% on average, while Abbe numbers were about a quarter too high, and absorption near the edge was often only half the measured."}, "notes": ["If p, d or f levels of Te form a band edge, spin–orbit coupling mixes them, which can shrink the spread between polarisations.", "The onsets share the error of HSE06's gap. In our tests on 150 semiconductors to which it gave 1 to 4 eV, HSE06 missed the measured gap by 0.3 eV on average, and was up to about 1 eV too narrow in ionic ones.", "The remaining notes are on the crystal's structure and ground state.", "The gap in r²SCAN+rVV10 is typically 20 to 30% too narrow, by our tests.", "With spin–orbit coupling a gap in r²SCAN+rVV10 is usually too narrow, so it needn't be nearer the real one than the gap without."], "caution": "Some of these results are doubtful; see the notes after them.", "values": {"refractive_index_at_long_wavelengths": 2.47, "electronic_permittivity": 6.09, "refractive_index_at_589_nm": 2.7, "refractive_index_at_589_nm_by_polarisation": {"at 4° from a": 2.61, "along b": 2.71, "nearly perpendicular to the ab plane": 2.77}, "birefringence_at_long_wavelengths": 0.143, "birefringence_at_589_nm": 0.168, "abbe_number": null, "onset_of_direct_absorption_at_1_per_μm_eV": 2.76, "onset_above_band_gap_eV": 0.16, "onset_of_direct_absorption_at_10_per_μm_eV": 3.19, "direct_absorption_at_589_nm_per_μm": 0, "efficiency_of_an_ideal_solar_cell_0.5_μm_thick_by_direct_absorption_percent": 7.7}, "structure": {"cell": {"a": 11.652, "b": 7.056, "c": 6.863, "beta": 122.41}, "sites": [["Na", "4c", 0.0916, 0, 0.8265], ["Ga", "4c", 0.1191, 0.5422, 0.384], ["Te", "2a", 0, 0.3455, 0], ["Te", "4c", 0.2484, 0.2881, 0.7056], ["S", "2b", 0, 0.7151, 0.5]], "relaxed_in": "r²SCAN+rVV10", "starting_structure": "a calculated one from the Open Quantum Materials Database"}, "ground_state": {"method": "r²SCAN+rVV10", "program": "dft", "energy_above_hull_meV_per_atom": 22, "magnetic_order": "none"}, "notes_on_the_results": {"notes": ["Every transition is moved up by 0.37 eV, which makes the least direct gap 2.61 eV, as in HSE06. That is also its band gap.", "The transition across r²SCAN+rVV10's least direct gap, at Γ, is allowed: its Kane energy 2|p|²/m is 2.85 eV, as a mean over polarisations.", "Some polarisation reaches 1 per μm at 2.63 eV, and at 3.13 eV all of them do, a spread of 0.50 eV. The first polarisation lies perpendicular to the bc plane and the last along b, 90° apart.", "Up to 10 eV, the mean ε₂, smoothed by 0.1 eV, has peaks of 8.4 at 3.8 eV and 9.5 at 5.4 eV.", "The mean index rises by 0.2375 from 656 to 486 nm, for an Abbe number of 7.2, which doesn't count, since the crystal absorbs at or near those wavelengths.", "Sunlight (AM1.5G) offers 5.0 mA/cm² above the band gap of 2.61 eV, of which a film 500 nm thick on a mirror, with no reflection at its front, absorbs 3.6. With only the radiative loss of a perfect absorber with that gap, a film's efficiency would be 7.7%.", "Spin–orbit coupling, which is left out, narrows the least direct gap by 0.14 eV, and may move the onsets by as much."]}, "run_times": {"this_property": ["HSE06 single point with band energies (8 atoms, 48 k-points, bands at 5 k-points): 30 s on 16 vCPUs (Intel Xeon).", "r²SCAN+rVV10 single point with independent-particle optics (8 atoms, 4×4×4 k-mesh, 92 bands, k·p interpolation between the k-points): 71 s on 4 vCPUs (Intel Xeon).", "r²SCAN+rVV10 single point with independent-particle optics (8 atoms, 4×4×4 k-mesh, 1 k-point for the optics, 16 empty bands): 50 s on 4 vCPUs (Intel Xeon).", "Together these used 16 vCPU-minutes."]}}